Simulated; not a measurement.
{"formula": "LaScPd2Ge2", "space_group": "P-3m1", "property": "relaxed structure and formation energy", "method": {"name": "r²SCAN", "program": "dft", "known_error": "On alloys and other crystals with few anions or none in our tests, it missed measured formation enthalpies by 0.05 eV per atom and volumes by 1.5% on average. Its competing phases and elements may have used any of our builds. Put on one zero, their energies agreed within 0.13 meV per atom in nine of ten, but about one magnetic run in fifty ended in another state."}, "notes": ["A learned potential took the relaxation's first steps, and DFT finished it. No distortion of lower symmetry was looked for, except any that an order of spins or orbitals brings, so the crystal may be unstable against one.", "The hull is built from a list of measured and predicted phases of these elements, in the same method. Most of those were relaxed by a learned potential and then loosely by DFT, which in a few left the potential's cell as it was.", "In our tests the cohesive energies of 22 transition metals missed by 0.4 eV per atom on average, and a compound carries its elements' errors in proportion.", "The states at the Fermi level are averaged over about 0.1 eV.", "Our list of phases has no other structure of this formula, so none was compared."], "values": {"formation_energy_eV_per_atom": -1.017, "energy_above_hull_meV_per_atom": 0, "cohesive_energy_eV_per_atom": 5.0, "band_gap_eV": 0.0, "states_at_fermi_level_per_eV_per_atom": 0.35, "unenhanced_sommerfeld_coefficient_mJ_per_K2_per_mol_of_atoms": 0.83, "density_g_per_cm3": 7.52, "volume_Å3_per_atom": 19.94, "magnetic_order": "none", "dimensions_of_bonding": 3, "is_polar": false, "nearest_neighbours_Å": {"Pd–Ge": 2.55, "Sc–Pd": 2.84, "La–Ge": 3.25}, "neighbours": {"La": "6 Ge at 3.25 Å, 6 Pd at 3.43 Å and 2 Sc at 3.59 Å", "Sc": "6 Pd at 2.84 Å, 6 Ge at 2.97 Å and 2 La at 3.59 Å", "Pd": "4 Ge (3 at 2.55 and 1 at 2.83 Å), 3 Sc at 2.84 Å and 3 La at 3.43 Å", "Ge": "4 Pd (3 at 2.55 and 1 at 2.83 Å), 3 Sc at 2.97 Å and 3 La at 3.25 Å"}, "shortest_distances_of_other_pairs_Å": {"Pd–Pd": 3.6, "Ge–Ge": 4.0}, "lowest_mixture_of_other_formulas": [{"formula": "LaPdGe", "space_group": "Pnma", "share_of_atoms": 0.5, "formation_energy_eV_per_atom": -1.019, "structure_is_by_analogy": true}, {"formula": "ScPdGe", "space_group": "P-62m", "share_of_atoms": 0.5, "formation_energy_eV_per_atom": -0.973, "structure_is_from": "the Materials Project"}], "energy_above_that_mixture_meV_per_atom": -21}, "structure": {"cell": {"a": 4.389, "c": 7.171}, "sites": [["La", "1a", 0, 0, 0], ["Sc", "1b", 0, 0, 0.5], ["Pd", "2d", "1/3", "2/3", 0.3214], ["Ge", "2d", "1/3", "2/3", 0.7154]], "relaxed_in": "r²SCAN", "before_relaxation": {"source": "a guess, made by putting other elements into another crystal's structure, and relaxing or resizing it with learned potentials", "space_group": "P-3m1", "cell": {"a": 4.388, "c": 7.155}, "sites": [["La", "1a", 0, 0, 0], ["Sc", "1b", 0, 0, 0.5], ["Pd", "2d", "1/3", "2/3", 0.3135], ["Ge", "2d", "1/3", "2/3", 0.7123]]}}, "notes_on_the_results": {"notes": ["The formation energy is relative to double hcp La, hcp Sc (ferromagnetic in r²SCAN, unlike the real metal; the moments lower that metal by about 40 meV per Sc atom), fcc Pd (ferromagnetic in r²SCAN, unlike the real metal; the moments lower that metal by about 10 meV per Pd atom) and diamond Ge.", "The relaxed crystal is itself among the listed phases, one built by analogy with a form of LaScNi₂Ge₂.", "No lower state came from starting with parallel spins."]}, "run_times": {"relaxation_and_ground_state": ["The learned potential PET-MAD, first guess at the structure, which DFT may not use (6 atoms): 13 s on 4 vCPUs (AMD EPYC).", "r²SCAN single point, 5 runs (6 atoms): from 7 s (320 k-points, light settings) to 13 s (847 k-points) on 4 vCPUs (AMD EPYC), summing to 53 s.", "r²SCAN relaxation (6 atoms, 450 k-points, 5 steps): 20 s on 4 vCPUs (AMD EPYC).", "r²SCAN relaxation (6 atoms, 847 k-points, 4 steps): 9 s on 16 vCPUs (AMD EPYC).", "r²SCAN single point with band energies (6 atoms, 450 k-points, bands at 237 k-points): 22 s on 4 vCPUs (AMD EPYC).", "Together these used 9.6 vCPU-minutes."]}}